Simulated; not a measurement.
{"formula": "PtGeO4", "space_group": "C2/m", "property": "refractive index and optical absorption", "method": {"name": "r²SCAN+rVV10 by independent particles, moved to HSE06's gap, without excitons, local fields, phonons or spin–orbit coupling", "program": "dft", "known_error": "In our tests on 54 crystals with direct gaps over 1.2 eV, it missed the refractive index measured below the gap by 3% on average, while Abbe numbers were about a quarter too high, and absorption near the edge was often only half the measured."}, "notes": ["Local fields would lower the index and the absorption most for light polarised perpendicular to its layers. In our tests on four layered semiconductors, that index less the one within the layers was 0.2 to 0.6 too high, so a large birefringence may be half the real one, and a small one many times too small or of the wrong sign. If p, d or f levels of Pt form a band edge, spin–orbit coupling mixes them, which can brighten a weak or forbidden transition, though not one that parity forbids, and can shrink the spread between polarisations.", "If this gap lies between the filled and the empty d levels of Pt, excitations within that shell can absorb light far below it.", "The onsets share the error of HSE06's gap. We have no test on such crystals, and in our tests on nine compounds of Pd, Pt or Ir without moments, none an oxide, fluoride or chloride, HSE06 missed the measured gap by 0.3 eV on average, either way.", "Coordinates of k are in the reciprocal axes of the conventional cell.", "The remaining notes are on the crystal's structure and ground state.", "In our tests on compounds of Rh, Ir, Pd, Pt or Au with oxygen or a halogen, the gap in r²SCAN+rVV10 was typically 30 to 50% narrower than HSE06's, which may itself be too wide."], "values": {"refractive_index_at_long_wavelengths": 2.25, "electronic_permittivity": 5.04, "refractive_index_at_589_nm": 2.32, "refractive_index_at_589_nm_by_polarisation": {"perpendicular to the bc plane": 2.01, "along b": 2.42, "along c": 2.49}, "birefringence_at_long_wavelengths": 0.432, "birefringence_at_589_nm": 0.475, "abbe_number": 25, "onset_of_direct_absorption_at_1_per_μm_eV": 4.18, "onset_above_band_gap_eV": 0.64, "onset_of_direct_absorption_at_10_per_μm_eV": 4.4, "direct_absorption_at_589_nm_per_μm": 0, "efficiency_of_an_ideal_solar_cell_0.5_μm_thick_by_direct_absorption_percent": 0.0}, "structure": {"cell": {"a": 10.161, "b": 2.978, "c": 5.186, "beta": 121.25}, "sites": [["Pt", "2a", 0, 0, 0], ["Ge", "2d", 0, 0.5, 0.5], ["O", "4i", 0.1098, 0, 0.4546], ["O", "4i", 0.3899, 0, 0.0705]], "relaxed_in": "r²SCAN+rVV10", "starting_structure": "a calculated one from the Alexandria database"}, "ground_state": {"method": "r²SCAN+rVV10", "program": "dft", "energy_above_hull_meV_per_atom": 119, "magnetic_order": "none"}, "notes_on_the_results": {"notes": ["Every transition is moved up by 1.36 eV, which makes the least direct gap 3.69 eV, as in HSE06. The band gap in HSE06 is 3.54 eV, and without phonons nothing is absorbed between the two.", "The transition across r²SCAN+rVV10's least direct gap, at the zone-boundary point k = (0, 0, 0.5), is forbidden or nearly so: its Kane energy 2|p|²/m is under 0.01 eV. The first transition at that point whose mean Kane energy is 1 eV or more lies 1.37 eV higher.", "Direct absorption that is under 1 per μm, but can still matter in a thick piece, begins at the least direct gap of 3.69 eV.", "Some polarisation reaches 1 per μm at 4.16 eV, and at 4.29 eV all of them do, a spread of 0.12 eV. The first polarisation lies at 19° from c and the last at 47° from c, 66° apart.", "Up to 11 eV, the mean ε₂, smoothed, has peaks of 4.6 at 5.4 eV and 9.8 at 7.1 eV.", "Spin–orbit coupling, which is left out, widens the band gap by 0.06 eV, but hardly changes the least direct one."]}, "run_times": {"this_property": ["HSE06 single point with band energies (6 atoms, 135 k-points, bands at 6 k-points): 9 s on 16 vCPUs (AMD EPYC).", "r²SCAN+rVV10 single point with independent-particle optics, 2 runs (6 atoms, 240 k-points): 11 s (1 k-point for the optics, 14 empty bands) and 2.1 min (22 empty bands) on 4 vCPUs (AMD EPYC).", "Together these used 12 vCPU-minutes."]}}